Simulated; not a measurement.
{"film": "amorphous In–Ga–Zn oxide (In:Ga:Zn = 4:2:3)", "defect": "one N in place of an O", "series": "N atoms in place of O in amorphous In–Ga–Zn oxide (In:Ga:Zn = 4:2:3), from site to site", "method": "Plane-wave PAW DFT in our DFT code, at the one k-point (¼, ¼, ¼) and at the film's own fixed lattice. r²SCAN found the structures, with the middle of a smooth cutoff at 330 eV in the searches and then at 540 eV. HSE06, DD-PBE0 and HISS are single points at those structures, at 510 eV. DD-PBE0 has 1/ε∞ = 0.267 of exact exchange, by the film's calculated ε∞, and HISS is a double range-separated hybrid. An even number of electrons was relaxed without spin, and then tested for a lower magnetic state in r²SCAN, but not in the hybrids. \"HSE06, relaxed\" is no single point, but has each structure converged again in HSE06. At each charge DFT relaxed starting structures about the site. Where a first round of those gave a form of the wanted sort, with an even number of electrons, a learned potential proposed more. The lowest form of that sort was taken, which needn't be the lowest in the cell. Where hops were searched, it then settled, step by step, into any lower minimum that it reaches with its charge kept, either over less than 0.2 eV or, if that minimum is no hop away, by a way no higher than its lowest hop. The film wasn't annealed about it. At −1 it's the ion N³⁻ at the chosen O's site, or within 2.5 Å of it. At 0 that N has one hole, and at +1 it's bonded to a neighbouring O, wherever the two then lie. A lone N with two holes, or one that is bonded to several O, wasn't searched. A single hole counts as trapped if two atoms have at least 0.45 of its spin in r²SCAN, by Hirshfeld's moments. r²SCAN tends to spread a hole, and to distort the film too little about it. It may find none where a hybrid would, and the hybrids' single points may bind one too weakly. That, or a missed form, would make the correlation energy U too low. A formation energy has the Fermi level at the same method's conduction edge, counts N from ½N₂ and O from ½O₂ at rest, and has Kumagai and Oba's correction for a charge's images. A level (q/q′) is the Fermi level at which those charges' lowest forms tie. Unless they say otherwise, levels are counted from the same method's conduction edge in the perfect cell, with its atoms at rest, so a positive one is in the band. The valence edge is that cell's highest filled level, and a level under it means that the holes would rather be in the band. Two charges' forms may lie at different places, and what is calculated from both then includes the energy of that move. The edges are from a 2×2×2 mesh through Γ. Electrons that spread over more than a quarter of the atoms are the band's, and give no value. Atoms' charges and spins, lengths and harmonic wavenumbers are r²SCAN's, the last with all but the defect's own atoms held. A free energy adds the ideal gases, those atoms' modes and an O₂'s spin states, less the chosen O's three modes for each O of the film that those atoms include or replace, and no other change in the film's vibrations or edges. To see whether the glass itself had relaxed, each of r²SCAN's forms was undone and relaxed, which can miss a gain. A form one hop away wasn't, and may include one. It's the end of a hop that was recorded, and others may end lower. In, Ga and Zn count as bonded to O, F or N within 2.65, 2.35 and 2.5 Å, and to Cl within 0.35 more. Two anions are bonded within 2.1 Å, or 2.3 with Cl. A metal's count of O leaves out an added O₂. Its bond to O is broken or made if it passes that length by 0.15 Å on both sides. Coordinates are in Å from the middle of the defect's anions, or from the O that has most of a lone hole, as are a form's distances to the chosen site and to other forms. The film's change leaves out any atom that is added or taken out, with its bonds.", "film's_making": "The film is modelled by 6 cubic, periodic and stoichiometric cells of 168 atoms, with no surface and no hydrogen of their own. A learned potential cooled each from a melt, at 10 K/ps from 1,900 to 700 K, at no pressure. 2 more of this film's cells were dropped for beginning to crystallise. r²SCAN relaxed the cells to zero pressure, though a cube keeps a shear stress of about 1 GPa, and aged them: it put a vacancy (neutral, and +2) or a proton at each O, or a hydride beside each metal atom, relaxed, undid that and relaxed again, and kept any form that was over 0.04 eV lower with no O–O or metal–metal bond. A wider search can still find lower ones. A sputtered or ALD film isn't made so, and its structure may differ.", "known_errors": "At 30 sites of ten such defects in three compositions, r²SCAN's search was repeated with up to twice the starts and other random shakes. Of their 55 forms, 51 kept their energy within 0.05 eV. The other four differed by 0.3 to 0.5 eV (20 to 35% of r²SCAN's mean gap), two each way, so a search can miss a lower form. In cells four times as large, relaxed again in r²SCAN at the lower cutoff and with no new search, 55 formation energies moved by 0.13 eV, and 39 levels by 0.12 (root mean squares; both about 9% of that gap). Those of charged added O, of two holes and of two trapped electrons moved by up to 0.5. At the same structures, 16 r²SCAN levels differed in VASP by 0.04 eV, and 47 formation energies by 0.08 (root mean squares; 3 and 6% of that gap). From each method's conduction edge, 27 two-electron levels of added O, and of N, F or Cl in an O's place, lay on average 0.60 eV higher in r²SCAN than in the RPA with G₀W₀'s edge, and 0.42 higher in HSE06 (20 and 14% of G₀W₀'s gap). DD-PBE0's and HISS's differed from the RPA's by 2 and 4% of it (root mean squares).", "lab_check": "No energy or level of this defect in an amorphous film was compared with a measurement, so those and their trends with composition are unchecked. In crystals, the enthalpies of making Zn₃N₂, GaN and InN from their metals' oxides and N₂, with O₂ given off, were compared with measured ones, at 298 K and with r²SCAN's harmonic modes. HSE06's were 8% too low (0.39 eV for each N; a root mean square), which misses our bar of 0.2 eV, DD-PBE0's 8%, r²SCAN's 6% and HISS's 3%. HSE06's changes between metals were off by 22% of the measured changes, within our bar of 50%. In crystalline ZnO, the (0/−1) level's depth under the conduction edge was compared with a measured optical threshold. HSE06's was 45% too shallow (0.95 eV), which misses our bar of 0.3 eV, r²SCAN's 72%, DD-PBE0's 30% and HISS's 27%, though a threshold can overstate a level's depth. There HSE06 puts most of the neutral form's hole on N, as is observed. The level's change between oxides is unchecked. HSE06's gap of amorphous InGaZnO₄ is 21% under measured ones, and DD-PBE0's and HISS's are 8 to 9% over.", "cell": {"atoms": "In32 Ga16 Zn24 O96", "side_Å": 12.96, "film's_density_g/cm³": 6.04}, "site": "cell 4, site 80 (In3Zn), an O that was chosen at random, apart from its cell's others", "that_O_in_the_perfect_film": {"its_metals_(and_how_many_O_each_has)": "Zn at 1.94 Å (4 O), In at 2.12 Å (5 O), In at 2.24 Å (5 O), In at 2.28 Å (6 O)", "Bader_charge_e": -1.27, "electron's_potential_energy_over_the_mean_at_O_eV": -0.16, "atoms_within_3.5_Å_of_it_xyz": "O 0.00 0.00 0.00; Zn 0.27 -0.09 1.92; In -1.72 -1.06 -0.65; In -0.06 2.13 -0.70; In 1.48 -1.57 -0.75; O 1.88 2.14 0.22; O -0.37 -2.78 -0.64; O 2.57 -0.88 0.98; O -1.57 1.43 -2.02; O -1.60 0.86 2.33; O 1.05 -0.83 -2.70; O -3.23 0.27 -0.17; O -2.35 -1.81 1.43"}, "cell's_gap_eV": {"r²SCAN": 1.03, "HSE06": 2.09, "DD-PBE0": 2.94, "HISS": 3.02, "HSE06, relaxed": 2.14}, "calculated_static_permittivity_in_the_correction": 13.1, "charges": [{"charge": "+1", "starting_structures": "33", "it_is": "N bonded to an O", "bonds": ["O–N at 1.556 Å"], "its_anions": [{"atom": "O", "its_metals_(and_how_many_O_each_has)": "Zn at 2.11 Å (4 O), In at 2.13 Å (5 O)", "Bader_charge_e": -0.89}, {"atom": "N", "its_metals_(and_how_many_O_each_has)": "Zn at 2.04 Å (3 O), In at 2.12 Å (4 O), In at 2.26 Å (4 O)", "Bader_charge_e": -0.85}], "from_the_chosen_site_Å": 0.95, "film's_change": {"furthest_move": "O by 1.44 Å", "move_over_0.5_Å": "1 O", "bonds_broken": "2 Zn–O"}, "atoms_within_3.5_Å_xyz": "O 0.45 -0.18 -0.61; N -0.45 0.18 0.61; In 1.19 -1.99 0.25; In -2.12 -1.07 0.21; In -0.62 2.38 0.14; Zn 0.00 -0.07 2.58; Zn 0.82 1.04 -2.29; O -2.05 1.58 -1.24; O 1.40 2.30 1.06; O -0.73 -2.88 0.25; O 2.20 -1.04 1.83; O 0.37 2.79 -1.63; O 3.01 -1.41 -0.79", "its_own_atoms'_wavenumbers_cm⁻¹": [700, 583, 538, 454, 271, 188], "highest_filled_Kohn–Sham_level,_where_it's_over_the_valence_edge_and_lies_at_the_defect,_from_the_conduction_edge_eV": {"HSE06, relaxed": -1.94}, "formation_energy_eV": {"r²SCAN": 5.42, "HSE06": 5.45, "DD-PBE0": 5.84, "HISS": 5.96, "HSE06, relaxed": 5.45}, "of_which_the_images'_correction_in_r²SCAN_eV": 0.1, "to_add_for_a_free_energy_eV": {"against": "1 bar of N₂ and 0.2 bar of O₂", "100 °C": -0.08}}, {"charge": "0", "starting_structures": "7, of which 1 shared their charge with a band, or had no bond to hold it", "its_anions": [{"atom": "N", "its_metals_(and_how_many_O_each_has)": "Zn at 1.93 Å (3 O), In at 2.13 Å (4 O), In at 2.22 Å (4 O), In at 2.55 Å (5 O)", "Bader_charge_e": -1.14, "spin": 0.7}], "atoms_with_at_least_0.1_of_the_hole's_spin": [{"atom": "N", "its_metals_(and_how_many_O_each_has)": "Zn at 1.93 Å (3 O), In at 2.13 Å (4 O), In at 2.22 Å (4 O), In at 2.55 Å (5 O)", "Bader_charge_e": -1.14, "spin": 0.7, "is_the_defect's_own_atom": true}], "from_the_chosen_site_Å": 0.17, "film's_change": {"furthest_move": "O by 0.12 Å"}, "atoms_within_3.5_Å_xyz": "N 0.00 0.00 0.00; Zn 0.44 -0.23 1.87; In -1.61 -1.20 -0.74; In -0.01 2.08 -0.78; In 1.60 -1.81 -0.81; O -1.51 0.74 2.26; O 1.97 2.09 0.15; O -1.50 1.40 -2.14; O 2.66 -1.05 0.89; O -0.25 -2.95 -0.70; O 1.12 -0.95 -2.70; O -3.14 0.13 -0.26; O -2.25 -1.94 1.36; O -0.28 3.22 1.07", "formation_energy_eV": {"r²SCAN": 4.76, "HSE06": 4.82, "DD-PBE0": 4.83, "HISS": 4.89, "HSE06, relaxed": 4.81}}, {"charge": "−1", "starting_structures": "21", "it_is": "a nitride ion", "its_anions": [{"atom": "N", "its_metals_(and_how_many_O_each_has)": "Zn at 1.92 Å (3 O), In at 2.09 Å (4 O), In at 2.15 Å (4 O), In at 2.18 Å (5 O)", "Bader_charge_e": -1.49}], "from_the_chosen_site_Å": 0.06, "film's_change": {"furthest_move": "In by 0.14 Å"}, "atoms_within_3.5_Å_xyz": "N 0.00 0.00 0.00; Zn 0.20 -0.06 1.90; In -1.72 -1.02 -0.62; In -0.06 2.04 -0.67; In 1.43 -1.48 -0.72; O -0.41 -2.83 -0.64; O 1.89 2.24 0.25; O 2.63 -0.86 1.00; O -1.68 0.92 2.37; O -1.63 1.55 -2.06; O 1.07 -0.81 -2.76; O -3.30 0.30 -0.18; O -2.41 -1.78 1.45", "its_own_atoms'_wavenumbers_cm⁻¹": [618, 582, 512], "highest_filled_Kohn–Sham_level,_where_it's_over_the_valence_edge_and_lies_at_the_defect,_from_the_conduction_edge_eV": {"HSE06": -1.63, "DD-PBE0": -2.46, "HISS": -2.39, "HSE06, relaxed": -1.72}, "formation_energy_eV": {"r²SCAN": 4.14, "HSE06": 3.85, "DD-PBE0": 3.5, "HISS": 3.6, "HSE06, relaxed": 3.81}, "of_which_the_images'_correction_in_r²SCAN_eV": 0.12, "to_add_for_a_free_energy_eV": {"against": "1 bar of N₂ and 0.2 bar of O₂", "100 °C": -0.04}}], "between_the_charges'_forms_in_r²SCAN_Å": {"+1 and 0": 1.1, "+1 and −1": 0.9, "0 and −1": 0.2}, "levels_from_the_conduction_edge_eV": {"(+1/−1)": {"r²SCAN": -0.64, "HSE06": -0.8, "DD-PBE0": -1.17, "HISS": -1.18, "HSE06, relaxed": -0.82}, "(+1/0)": {"r²SCAN": -0.65, "HSE06": -0.62, "DD-PBE0": -1.0, "HISS": -1.07, "HSE06, relaxed": -0.65}, "(0/−1)": {"r²SCAN": -0.63, "HSE06": -0.98, "DD-PBE0": -1.34, "HISS": -1.29, "HSE06, relaxed": -1.0}}, "those_levels_over_the_valence_edge_eV": {"(+1/−1)": {"r²SCAN": 0.39, "HSE06": 1.29, "DD-PBE0": 1.78, "HISS": 1.84, "HSE06, relaxed": 1.32}, "(+1/0)": {"r²SCAN": 0.37, "HSE06": 1.46, "DD-PBE0": 1.94, "HISS": 1.95, "HSE06, relaxed": 1.49}, "(0/−1)": {"r²SCAN": 0.4, "HSE06": 1.11, "DD-PBE0": 1.61, "HISS": 1.73, "HSE06, relaxed": 1.14}}, "correlation_energy_U,_the_second_electron's_level_less_the_first's_eV": {"r²SCAN": 0.03, "HSE06": -0.35, "DD-PBE0": -0.33, "HISS": -0.22, "HSE06, relaxed": -0.35}, "stablest_of_these_charges_at_the_conduction_edge,_before_any_hop": {"r²SCAN": "−1", "HSE06": "−1", "DD-PBE0": "−1", "HISS": "−1", "HSE06, relaxed": "−1"}, "those_methods_agree_on_it": true, "formation_energy_of_this_site's_bare_vacancy,_before_any_settling_elsewhere,_by_charge_eV": {"+2": {"r²SCAN": 3.23, "HSE06": 3.41, "DD-PBE0": 4.19, "HISS": 4.53, "HSE06, relaxed": 3.46}, "0": {"r²SCAN": 3.69, "HSE06": 3.38, "DD-PBE0": 3.43, "HISS": 3.81, "HSE06, relaxed": 3.37}}, "energy_of_filling_it_from_½N₂,_with_electrons_at_the_conduction_edge_eV": {"from charge 0 to −1": {"r²SCAN": 0.45, "HSE06": 0.47, "DD-PBE0": 0.06, "HISS": -0.21, "HSE06, relaxed": 0.44}, "from charge +2 to −1": {"r²SCAN": 0.9, "HSE06": 0.43, "DD-PBE0": -0.7, "HISS": -0.93, "HSE06, relaxed": 0.35}}, "note_on_the_runs": "A run of rough relaxations has up to four, with the time of all and the steps of the longest.", "run_times": ["rough r²SCAN relaxations of a search, in our DFT code, 25 runs (168 atoms): 162 to 1,385 s each on 4 vCPUs (AMD EPYC, Intel Xeon).", "relaxations with a learned potential, and not DFT, 2 runs (168 atoms): 4 to 6 s each on one shared H100.", "r²SCAN relaxation and single point, in our DFT code, 3 runs (168 atoms): 310 to 509 s each on 8 vCPUs (Intel Xeon).", "single points in HSE06, DD-PBE0, HISS, with the search for lower states, in our DFT code, 3 runs (168 atoms): 42 to 99 s each on one H100.", "HSE06 relaxation and single point, in our DFT code, 3 runs (168 atoms): 27 to 61 s each on one H100.", "r²SCAN force constants by finite differences, in our DFT code, 3 runs (168 atoms): 254 to 823 s each on 8 vCPUs (AMD EPYC, Intel Xeon).", "the molecule N₂ in each method, with its modes, in our DFT code (2 atoms): 489 s on 8 vCPUs (Intel Xeon).", "the molecule O₂ in each method, in our DFT code (2 atoms): 291 s on 8 vCPUs (AMD EPYC).", "rough r²SCAN relaxations of a search, in our DFT code (168 atoms): 78 s on 8 vCPUs (AMD EPYC).", "r²SCAN relaxation and single point, in our DFT code (168 atoms): 13 s on one H200.", "single points in HSE06, DD-PBE0, HISS, with the search for lower states, in our DFT code (168 atoms): 37 s on one H200.", "HSE06 relaxation and single point, in our DFT code (168 atoms): 28 s on one H200.", "single points in r²SCAN, HSE06, DD-PBE0, HISS, with the search for lower states, in our DFT code (168 atoms): 120 s on one H200.", "single points in HSE06, with the search for lower states, in our DFT code (168 atoms): 39 s on one H200."]}